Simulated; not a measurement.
{"formula": "SrCdCo2F8", "space_group": "Cmmm", "property": "electric field gradients and quadrupole couplings", "method": {"name": "r²SCAN+U (U = 2.3 eV on Co)", "program": "dft", "known_error": "In our tests on 74 crystals, none a known magnet or with a U, 83 quadrupole couplings lay typically 10% from the measured ones, but small ones can be far off, and in four salts with nearly degenerate d orbitals Fe's Mössbauer splittings were mostly 1.6 to 3 times too large."}, "notes": ["The gradients are for atoms at rest. Vzz is the tensor's principal value of largest size. A coupling is the size of eQVzz/h, for the isotope's tabulated quadrupole moment Q (Stone, IAEA, INDC(NDS)-0833, 2021). A site's number counts its element's sites in the structure's order.", "The gradients are those of the magnetic state, whose order, uneven filling of the orbitals or slight distortion can give a site a gradient or an asymmetry that the structure's symmetry forbids. Where it makes a site's atoms differ, the largest is given. An NQR line leaves out the hyperfine field of that order, which would split it.", "The remaining notes are on the crystal's structure and ground state.", "In our tests on five chlorides and bromides, the gap in r²SCAN with a U was up to 1.5 eV too narrow. We have tested no fluoride, whose gap may be several eV too narrow.", "r²SCAN+U can choose the wrong magnetic order, or give one to a crystal that really has none."], "caution": "The crystal's structure or ground state is in some doubt; see the notes after the results.", "values": {"sites": {"Sr": {"Vzz_1e21_V_per_m2": 2.71, "asymmetry": 0.42, "isotope": "87Sr", "quadrupole_coupling_size_MHz": 20.0, "highest_NQR_line_MHz": 3.28}, "Cd": {"Vzz_1e21_V_per_m2": -1.84, "asymmetry": 0.13}, "Co": {"Vzz_1e21_V_per_m2": -8.78, "asymmetry": 0.56, "Vzz_axis": "along c", "isotope": "59Co", "quadrupole_coupling_size_MHz": 89.2, "highest_NQR_line_MHz": 18.5}, "F1": {"Vzz_1e21_V_per_m2": 6.36, "asymmetry": 0.41}, "F2": {"Vzz_1e21_V_per_m2": -7.86, "asymmetry": 0.12}, "F3": {"Vzz_1e21_V_per_m2": 7.8, "asymmetry": 0.17}}}, "structure": {"cell": {"a": 7.069, "b": 7.163, "c": 6.79}, "sites": [["Sr", "2a", 0, 0, 0], ["Cd", "2d", 0, 0, 0.5], ["Co", "4l", 0, 0.5, 0.2564], ["F", "4i", 0, 0.33, 0], ["F", "4j", 0, 0.317, 0.5], ["F", "8o", 0.2183, 0, 0.2654]], "relaxed_in": "r²SCAN+U (U = 2.3 eV on Co)", "starting_structure": "a calculated one from the Alexandria database"}, "ground_state": {"method": "r²SCAN+U", "program": "dft", "energy_above_hull_meV_per_atom": 82, "magnetic_order": "antiferromagnetic"}, "notes_on_the_results": {"notes": ["By Löwdin's projections, Co's d orbitals hold 7.17 electrons, and dxy + dx²−y² − (dxz + dyz)/2 − dz² is −0.29, with z along the axis of Vzz. These counts move charge from anions to cations, so they compare only between sites with like neighbours, and to about 0.03 electron. A positive imbalance makes Vzz more positive, but uneven p orbitals, which aren't counted, often outweigh it.", "The remaining notes are on the crystal's structure and ground state.", "The electrons with a U may settle in several states, and this is the lowest that a search found in this cell."]}, "run_times": {"this_property": ["r²SCAN+U single point with electric field gradients (12 atoms, 216 k-points, spin-polarised): 91 s on 4 vCPUs (Intel Xeon).", "r²SCAN+U single point (12 atoms, 216 k-points, spin-polarised): 1.8 min on 4 vCPUs (Intel Xeon).", "Together these used 13 vCPU-minutes."]}}